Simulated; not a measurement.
{"formula": "CuGaS2", "space_group": "I-42d", "property": "the elastic constants, and the bulk, shear and Young's moduli", "method": {"name": "small strains, starting from the crystal as relaxed in r²SCAN+D3", "program": "our DFT code", "run_in": "r²SCAN+D3", "as_run": ["Our DFT code strained the relaxed crystal, in r²SCAN+D3."], "in_general": "The cell is strained slightly along each independent direction, its atoms are relaxed, and the elastic constants are read from the stresses, in the ground state's own method and magnetic order. The moduli are Hill's means for a dense polycrystal at 0 K. They say how a perfect crystal gives at first, and nothing of when it yields or breaks. Our DFT code, VASP or ABINIT gives the forces and stresses, and our own scripts fit the constants to them. Outside our DFT code they also relax the atoms, and they correct VASP's stress for its cutoff."}, "notes": ["Our DFT code strained the relaxed crystal, in r²SCAN+D3."], "structure": {"cell": {"a": 5.291, "c": 10.459}, "sites": [["Cu", "4a", 0, 0, 0], ["Ga", "4b", 0, 0, 0.5], ["S", "8d", 0.2495, 0.25, 0.125]], "relaxed_in": "r²SCAN+D3", "starting_structure": "a measured one from the Crystallography Open Database"}, "values": {"bulk_modulus_in_GPa": 90, "shear_modulus_in_GPa": 40, "Young's_modulus_in_GPa": 103}, "notes_on_the_results": {"notes": ["Elastic constants in GPa (atoms relaxed under strains of about 1%, x along a and y in the plane of a and b): C₁₁ = 121, C₁₂ = 72.4, C₁₃ = 74.0, C₃₃ = 123, C₄₄ = 54.9, C₆₆ = 55.4.", "A polycrystal, by Hill's mean: bulk modulus 89.6 GPa, shear modulus 39.6 GPa, Young's modulus 103 GPa, Poisson's ratio 0.31."]}, "run_times": {"this_calculation": ["Our DFT code, r²SCAN+D3 relaxation in a fixed cell for the elastic constants, 2 runs (8 atoms, 147 k-points): 14 s (5 steps) and 16 s (6 steps) on 16 vCPUs (AMD EPYC).", "Our DFT code, r²SCAN+D3 relaxation in a fixed cell for the elastic constants, 2 runs (8 atoms, 147 k-points, 5 steps): 32 to 33 s each on 4 vCPUs (AMD EPYC).", "Together these used 12 vCPU-minutes."]}}